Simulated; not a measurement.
{"formula": "InAlSb2", "space_group": "P-4m2", "property": "quasiparticle band gap", "method": {"name": "G₀W₀ from r²SCAN, without phonons or spin–orbit coupling, but for the values that name the coupling", "program": "dft", "known_error": "In our tests on 16 semiconductors with heavy atoms, none an oxide, G₀W₀ from r²SCAN missed the measured band gap by 0.2 eV on average without spin–orbit coupling, and by 0.13 with it."}, "notes": ["For the gap with spin–orbit coupling, each band edge is moved as the coupling moves it in r²SCAN.", "The DFT code gives the quasiparticle levels, and our own scripts extrapolate them in plane waves and k-points and interpolate them onto a denser mesh of k-points."], "values": {"band_gap_eV": 1.39, "gap_type": "direct", "valence_top_at": "Γ", "conduction_bottom_at": "Γ", "least_direct_gap_eV": 1.39, "numerical_error_eV": 0.06, "quasiparticle_weight_at_valence_top": 0.77, "quasiparticle_weight_at_conduction_bottom": 0.78, "gap_between_the_same_states_in_r²SCAN_eV": 1.03, "gap_between_the_same_states_with_bare_exchange_eV": 5.7, "band_gap_with_spin_orbit_eV": 1.17, "least_direct_gap_with_spin_orbit_eV": 1.17}, "structure": {"cell": {"a": 4.476, "c": 6.34}, "sites": [["In", "1a", 0, 0, 0], ["Al", "1c", 0.5, 0.5, 0.5], ["Sb", "2g", 0, 0.5, 0.2669]], "relaxed_in": "r²SCAN+rVV10", "starting_structure": "a calculated one from the Materials Project"}, "ground_state": {"method": "r²SCAN+rVV10", "program": "dft", "energy_above_hull_meV_per_atom": 8, "band_gap_eV": 1.0, "band_gap_with_spin_orbit_eV": 0.78, "magnetic_order": "none"}, "notes_on_the_results": {"notes": ["G₀W₀ starts from r²SCAN without rVV10, whose gap on this structure is 1.02 eV.", "In r²SCAN+rVV10 the conduction-band bottom lies elsewhere, at R. G₀W₀ puts the band there 0.06 eV above its own bottom.", "On 108 k-points, with the screening and the empty bands cut off at 100 eV, G₀W₀'s gap is an unconverged 1.42 eV. Extrapolating the mesh, from 64 and 108 points, changes that by +0.04 eV. Extrapolating the basis, by runs with harder PAW files and cutoffs of up to 400 eV on a coarser mesh, and by a remainder that is fitted to higher cutoffs in small cells, changes it by −0.07 eV. The numerical error is about ±0.06 eV, mostly from the basis.", "The remaining notes are on the crystal's structure and ground state.", "The crystal lies 8 meV per atom above another structure of this formula, one from Alexandria in space group I-42d."]}, "run_times": {"this_property": ["G₀W₀@r²SCAN quasiparticle energies with their ground state, 5 runs (4 atoms): from 4 s (4 k-points, 311 bands, 100 eV screening cutoff) to 33 s (108 k-points, 311 bands, 100 eV screening cutoff) on 4 vCPUs (AMD EPYC), summing to 84 s.", "G₀W₀@r²SCAN quasiparticle energies with their ground state (4 atoms, 4 k-points, 2,344 bands, 400 eV screening cutoff): 43 s on 16 vCPUs (AMD EPYC).", "r²SCAN+rVV10 single point with band energies, 2 runs (4 atoms, 72 k-points): 8 s (bands at 26 k-points) and 8 s (bands at 1 k-point) on 4 vCPUs (Intel Xeon).", "r²SCAN single point, 2 runs (4 atoms): 3 s (294 k-points) and 6 s (72 k-points) on 4 vCPUs.", "r²SCAN single point with band energies, 3 runs (4 atoms, 72 k-points): from 10 s (bands at 27 k-points) to 13 s (bands at 66 k-points) on 4 vCPUs, summing to 34 s.", "r²SCAN+SOC single point with band energies (4 atoms, 72 k-points, with a search for the band edges over many further k-points): 34 s on 4 vCPUs (Intel Xeon Platinum 8259CL).", "Together these used 23 vCPU-minutes."]}}